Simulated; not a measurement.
{"formula": "Mg2Co3Ga4", "space_group": "Fmmm", "property": "magnetic moments under pressure", "method": {"name": "r²SCAN, from cells of slightly less and more volume with the shape and atoms relaxed, at 0 K", "program": "dft", "known_error": "In our tests of r²SCAN on three strongly magnetic metals, the net moment's fall with pressure was within 12% of the measured one in two of them, but three times too small in YFe₂, and in 29 crystals whose d ln m/d ln V was 1 or more, another meta-GGA found no magnetic order in half, and typically differed by a factor of two in the rest."}, "notes": ["The remaining notes are on the crystal's structure and ground state.", "r²SCAN puts the magnetic metals Cr, Fe and Co too low in energy beside many of their compounds, so one that has been made can seem unstable, most of all where that element is among its competing phases.", "r²SCAN can give a metal moments that are too large, or that the real one lacks, and can choose the wrong order."], "caution": "Some of these results are doubtful; see the notes after them.", "structure": {"cell": {"a": 5.09, "b": 8.416, "c": 12.391}, "sites": [["Mg", "8i", 0, 0, 0.3847], ["Co", "4a", 0, 0, 0], ["Co", "8e", 0.25, 0.25, 0], ["Ga", "16m", 0, 0.1634, 0.1671]], "relaxed_in": "r²SCAN", "starting_structure": "a calculated one from the Alexandria database"}, "values": {"log_moment_slope_with_log_volume": 0.67, "hydrostatic_bulk_modulus_GPa": 99.0}, "ground_state": {"method": "r²SCAN", "program": "dft", "energy_above_hull_meV_per_atom": 67, "magnetic_order": "antiferromagnetic"}, "notes_on_the_results": {"notes": ["With 2% less and more volume (steps of 0.02 in ln V), and the shape and atoms relaxed, in the same magnetic order, the pressure changes by +2.07 and −1.89 GPa, which is a bulk modulus of 99.0 GPa. Each 1% of volume changes a by 0.44%, b by 0.23% and c by 0.32%.", "The integral of the spin density's size, which is 0.61 μB per atom, changes by −1.37% when squeezed and by +1.32% when stretched, so d ln m/d ln V is 0.67.", "In this method a strain lowers the structure's energy, so it is mechanically unstable, and these results are for it with its symmetry kept.", "The remaining notes are on the crystal's structure and ground state.", "Against the structure on which the magnetic orders were first compared, the lowest one's relaxation strains the crystal by up to 1.8% and shifts atoms by up to 0.07 Å."]}, "run_times": {"this_property": ["r²SCAN relaxation in a fixed cell, 6 runs (18 atoms, 384 k-points, spin-polarised): from 32 s (3 steps) to 2.3 min (1 step) on 16 vCPUs, summing to 7.2 min."]}}